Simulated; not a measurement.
{"formula": "Tl2Te2O5", "space_group": "P2_1/c", "property": "effective masses", "method": {"name": "r²SCAN+rVV10 without spin–orbit coupling or phonons, as the bare bands' conductivity masses, averaged over each edge's carriers at 300 K", "program": "The DFT code and BoltzTraP2 26.3.1", "known_error": "In our tests against HSE06 with spin–orbit coupling, r²SCAN's mean masses were 8% off for the electrons of 12 semiconductors and 13% off for the holes of nine, which were mostly too light."}, "notes": ["The layers lie in the bc plane.", "A carrier's mass is the harmonic mean over directions.", "The distance to the next band is the least at one k-point, among the states within 0.1 eV of the edge.", "Spin–orbit coupling on its heavy atoms can change the masses markedly.", "Coordinates of k are in the reciprocal axes of the conventional cell.", "The remaining notes are on the crystal's structure and ground state.", "The gap in r²SCAN+rVV10 is typically 20 to 30% too narrow, by our tests.", "With spin–orbit coupling a gap in r²SCAN+rVV10 is usually too narrow, so it needn't be nearer the real one than the gap without."], "caution": "The crystal's structure or ground state is in some doubt; see the notes after the results.", "structure": {"cell": {"a": 7.089, "b": 12.042, "c": 8.392, "beta": 115.87}, "sites": [["Tl", "4e", 0.009, 0.2125, 0.2773], ["Tl", "4e", 0.273, 0.5544, 0.0121], ["Te", "4e", 0.2823, 0.0297, 0.0036], ["Te", "4e", 0.4443, 0.2044, 0.7111], ["O", "4e", 0.2197, 0.173, 0.0956], ["O", "4e", 0.2272, 0.1274, 0.7376], ["O", "4e", 0.3814, 0.1548, 0.4811], ["O", "4e", 0.3764, 0.5462, 0.729], ["O", "4e", 0.4445, 0.5937, 0.4263]], "relaxed_in": "r²SCAN+rVV10", "starting_structure": "a calculated one from the Materials Project"}, "values": {"electron_mass_mₑ": 0.65, "electron_masses_by_direction_mₑ": {"along b": 0.45, "at 17° from c": 0.68, "at 17° from the normal to the bc plane": 1.1}, "electron_mass_within_layers_mₑ": 0.54, "electron_density_of_states_mass_mₑ": 1.0, "effective_density_of_conduction_states_at_300_K_per_cm3": 2.6e+19, "conduction_bottom_at": "near k = (0.18, 0, −0.21)", "distance_to_the_next_conduction_band_eV": 0.11, "hole_mass_mₑ": 2.0, "hole_masses_by_direction_mₑ": {"at 8° from the normal to the bc plane": 1.3, "at 8° from c": 2.0, "along b": 5.0}, "hole_mass_within_layers_mₑ": 2.8, "hole_density_of_states_mass_mₑ": 2.9, "effective_density_of_valence_states_at_300_K_per_cm3": 1.3e+20, "valence_top_at": "near k = (0, 0.22, 0)", "distance_to_the_next_valence_band_eV": 0.0}, "ground_state": {"method": "r²SCAN+rVV10", "program": "dft", "energy_above_hull_meV_per_atom": 0, "magnetic_order": "none"}, "notes_on_the_results": {"notes": ["The remaining notes are on the crystal's structure and ground state.", "The ground state's band edges weren't searched for again with spin–orbit coupling, so its gap with that may be too wide."]}, "run_times": {"this_property": ["r²SCAN+rVV10 single point with band energies, 7 runs (36 atoms, 20 k-points): from 11 s (bands at 2 k-points) to 93 s (bands at 320 k-points) on 16 vCPUs (AMD EPYC), summing to 5.9 min.", "BoltzTraP2, band interpolation and Boltzmann transport (36 atoms, 9 bands, 551 irreducible k-points): 13 s on 4 vCPUs (AMD EPYC).", "Together these used 95 vCPU-minutes."]}}